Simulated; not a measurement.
{"formula": "Hf6Co5", "space_group": "Immm", "property": "plasma frequency and Fermi velocity", "method": {"name": "r²SCAN", "program": "The DFT code and BoltzTraP2 26.3.1", "known_error": "In our tests on 28 metals, its plasma frequencies missed the measured ones by 13% in the median and were mostly too high, most of all in the magnets Fe and FeSn, at 1.7 and 2.6 times the measured."}, "notes": ["BoltzTraP2 interpolated the bands from 9786 irreducible k-points. The sums over the Fermi surface are at 300 K, without spin–orbit coupling. The plasma frequency is Drude's, unscreened. All electrons are taken to have one mean free path λ, which isn't calculated. Correlations that make electrons heavier are left out.", "These are the figures of the magnetic order that is given, and can change much with that order.", "The remaining notes are on the crystal's structure and ground state.", "r²SCAN puts the magnetic metals Cr, Fe and Co too low in energy beside many of their compounds, so one that has been made can seem unstable, most of all where that element is among its competing phases.", "r²SCAN can give a metal moments that are too large, or that the real one lacks, and can choose the wrong order."], "structure": {"cell": {"a": 4.431, "b": 6.283, "c": 13.275}, "sites": [["Hf", "4g", 0, 0.2562, 0], ["Hf", "8l", 0, 0.2459, 0.3366], ["Co", "2b", 0, 0.5, 0.5], ["Co", "4i", 0, 0, 0.1671], ["Co", "4j", 0.5, 0, 0.3276]], "relaxed_in": "r²SCAN", "starting_structure": "a calculated one from the Alexandria database"}, "values": {"plasma_frequency_eV": 3.34, "rms_fermi_velocity_1e5_m_per_s": 3.82, "resistivity_times_mean_free_path_1e-16_ohm_m2": 18.4, "lowest_plasma_frequency_eV": 2.74, "highest_plasma_frequency_eV": 3.78, "resistivity_times_mean_free_path_along_best_axis_1e-16_ohm_m2": 14.6, "resistivity_times_mean_free_path_along_worst_axis_1e-16_ohm_m2": 27.1, "spin_polarisation_of_current_percent": 21}, "ground_state": {"method": "r²SCAN", "program": "dft", "energy_above_hull_meV_per_atom": 98, "magnetic_order": "ferromagnetic"}, "notes_on_the_results": {"notes": ["The plasma frequency is 3.78 eV along a, 3.42 along b and 2.74 along c, with a root mean square of 3.34.", "The resistivity times λ is 14.6 × 10⁻¹⁶ Ω m² along a, 17.3 along b and 27.1 along c, with a harmonic mean of 18.4.", "The mean plasma frequency is 2.60 eV for the majority spin and 2.10 eV for the minority spin, which add in squares. In these sums the two spins have 0.35 and 0.15 states per eV and atom, with root-mean-square velocities of 3.54 and 4.42 × 10⁵ m/s. With one relaxation time, the current's spin polarisation is 21%, in favour of the majority spin."]}, "run_times": {"this_property": ["r²SCAN single point with band energies, 38 runs (11 atoms, 480 k-points, spin-polarised): from 51 s (bands at 77 k-points) to 3.5 min (bands at 489 k-points) on 16 vCPUs (Intel Xeon), summing to 69 min.", "BoltzTraP2, band interpolation and Boltzmann transport, 4 runs (11 atoms, 15 bands): from 5 s (77 irreducible k-points) to 11 s (1,268 irreducible k-points) on 4 vCPUs (AMD EPYC), summing to 28 s.", "BoltzTraP2, band interpolation and Boltzmann transport, 2 runs (11 atoms, 15 bands): 36 s (3,306 irreducible k-points) and 5.3 min (9,786 irreducible k-points) on 32 vCPUs (Intel Xeon).", "Together these used 22 vCPU-hours."]}}